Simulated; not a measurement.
{"formula": "BaIn3", "space_group": "P6_3/mmc", "property": "relaxed structure and formation energy", "method": {"name": "r²SCAN", "program": "dft", "known_error": "On alloys and other crystals with few anions or none in our tests, it missed measured formation enthalpies by 0.05 eV per atom and volumes by 1.5% on average. Its competing phases and elements may have used any of our builds. Put on one zero, their energies agreed within 0.13 meV per atom in nine of ten, but about one magnetic run in fifty ended in another state."}, "notes": ["A learned potential took the relaxation's first steps, and DFT finished it. No distortion of lower symmetry was looked for, except any that an order of spins or orbitals brings, so the crystal may be unstable against one.", "The hull is built from a list of measured and predicted phases of these elements, in the same method. Most of those were relaxed by a learned potential and then loosely by DFT, which in a few left the potential's cell as it was.", "The states at the Fermi level are averaged over about 0.1 eV.", "The formation energy is relative to bcc Ba and tetragonal In."], "structure": {"cell": {"a": 7.736, "c": 4.988}, "sites": [["Ba", "2c", "1/3", "2/3", 0.25], ["In", "6h", 0.8605, 0.721, 0.25]], "relaxed_in": "r²SCAN", "before_relaxation": {"source": "a calculated one from the Alexandria database", "space_group": "P6_3/mmc", "cell": {"a": 7.765, "c": 4.983}, "sites": [["Ba", "2c", "1/3", "2/3", 0.25], ["In", "6h", 0.857, 0.714, 0.25]]}}, "values": {"formation_energy_eV_per_atom": -0.489, "energy_above_hull_meV_per_atom": 78, "cohesive_energy_eV_per_atom": 2.8, "band_gap_eV": 0.0, "states_at_fermi_level_per_eV_per_atom": 0.52, "unenhanced_sommerfeld_coefficient_mJ_per_K2_per_mol_of_atoms": 1.22, "density_g_per_cm3": 6.19, "volume_Å3_per_atom": 32.31, "magnetic_order": "none", "dimensions_of_bonding": 3, "is_polar": false, "nearest_neighbours_Å": {"In–In": 3.12, "Ba–In": 3.6}, "neighbours": {"Ba": "12 In (6 at 3.60 and 6 at 3.89 Å) [distorted anticuboctahedron]", "In": "6 In (4 at 3.12 and 2 at 3.24 Å) and 4 Ba (2 at 3.60 and 2 at 3.89 Å)"}, "lowest_mixture_of_other_formulas": [{"formula": "BaIn4", "space_group": "I4/mmm", "share_of_atoms": 0.625, "formation_energy_eV_per_atom": -0.513, "structure_is_from": "the Materials Project"}, {"formula": "BaIn2", "space_group": "Imma", "share_of_atoms": 0.375, "formation_energy_eV_per_atom": -0.655, "structure_is_from": "the Materials Project"}], "energy_above_that_mixture_meV_per_atom": 78}, "notes_on_the_results": {"notes": ["Learned potentials relaxed some other structures of this formula and put them higher, and DFT didn't calculate them. The nearest are in space groups Pm-3m and I4/mmm, and are estimated to lie about 145 and 155 meV per atom higher.", "The relaxed crystal is itself among the listed phases, one built by analogy with a form of BaTl₃.", "No moments survive from a start with parallel spins."]}, "run_times": {"relaxation_and_ground_state": ["The learned potential PET-MAD, first guess at the structure, which DFT may not use (8 atoms): 10 s on 4 vCPUs (AMD EPYC).", "r²SCAN single point, 4 runs (8 atoms): from 7 s (175 k-points, light settings) to 17 s (45 k-points, spin-polarised) on 4 vCPUs (AMD EPYC), summing to 47 s.", "r²SCAN relaxation (8 atoms, 200 k-points, 5 steps): 18 s on 4 vCPUs (AMD EPYC).", "r²SCAN relaxation (8 atoms, 490 k-points, 4 steps): 13 s on 16 vCPUs (AMD EPYC).", "r²SCAN single point with band energies (8 atoms, 200 k-points, bands at 104 k-points): 8 s on 16 vCPUs (AMD EPYC).", "Together these used 11 vCPU-minutes."]}}